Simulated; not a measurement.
{"formula": "K5AuAs2", "space_group": "P6_3/mmc", "property": "spin–orbit splittings at the band edges", "method": {"name": "r²SCAN with spin–orbit coupling", "program": "dft", "known_error": "In our tests on 11 semiconductors with no atom heavier than tellurium, r²SCAN's split-off energies were typically 5% under the measured ones (in Carrier and Wei, arXiv:cond-mat/0403409), while its gaps are usually too narrow, and its spin splittings have had only one test against measurement (Sakano et al., arXiv:1205.3005)."}, "notes": ["The bands, and so the gap, were made self-consistent with spin–orbit coupling, with no atom moved.", "The crystal has an inversion, which with time reversal keeps every level twofold, so no band's spins are split."], "caution": "The crystal's structure or ground state is in some doubt; see the notes after the results.", "structure": {"cell": {"a": 5.676, "c": 19.194}, "sites": [["K", "2c", "1/3", "2/3", 0.25], ["K", "4e", 0, 0, 0.1484], ["K", "4f", "1/3", "2/3", 0.0494], ["Au", "2d", "1/3", "2/3", 0.75], ["As", "4f", "1/3", "2/3", 0.6207]], "relaxed_in": "r²SCAN+rVV10", "starting_structure": "a measured one from the Crystallography Open Database"}, "values": {"r²SCAN_gap_without_the_coupling_eV": 0.79, "r²SCAN_gap_with_the_coupling_eV": 0.73, "valence_top_at": "Γ", "conduction_bottom_at": "Γ", "valence_spin_splitting_meV": 0, "valence_spin_splitting_coefficient_α_eV_Å": 0, "conduction_spin_splitting_meV": 0, "conduction_spin_splitting_coefficient_α_eV_Å": 0}, "ground_state": {"method": "r²SCAN+rVV10", "program": "dft", "energy_above_hull_meV_per_atom": 0, "magnetic_order": "none"}, "notes_on_the_results": {"notes": ["Without the coupling, neither edge is a threefold level that lies clear of the other bands, so no split-off energy is given.", "The remaining notes are on the crystal's structure and ground state.", "At its size, the gap in r²SCAN+rVV10 is typically 20 to 40% too narrow, by our tests, and can be under half the real one."]}, "run_times": {"this_property": ["r²SCAN single point, 2 runs (16 atoms): 13 s (32 k-points) and 23 s (98 k-points) on 4 vCPUs (AMD EPYC).", "r²SCAN single point with band energies (16 atoms, 72 k-points, bands at 47 k-points): 14 s on 16 vCPUs (AMD EPYC).", "r²SCAN single point with band energies (16 atoms, 72 k-points, bands at 13 k-points): 30 s on 4 vCPUs (AMD EPYC).", "r²SCAN+SOC single point with band energies (16 atoms, 50 k-points, with a search for the band edges over many further k-points): 25 s on 16 vCPUs (AMD EPYC).", "Together these used 15 vCPU-minutes."]}}